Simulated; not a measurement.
{"material": "amorphous Y₀.₅Zr₀.₅O₁.₅N₀.₁₇ on GaN", "family": "amorphous insulators on GaN and silicon carbide", "design": {"channel": "GaN", "host": "Zr", "guest": "Y", "share": 0.5, "nitrogen": 0.1}, "what": "one periodic stack of amorphous Y₀.₅Zr₀.₅O₁.₅N₀.₁₇ and GaN(0001), with two interfaces", "formula": "Ga120Y20Zr20H18N128O67", "method": "Quenched from the melt with the learned potential PET-MAD, and partly relaxed in r²SCAN with the channel's inner planes held. The barriers use this stack's line-up, HSE06 edges for the channel, and dielectric-dependent PBE0 edges for the vibrating glass. The channel is two mirrored halves, whose backs are capped with hydrogen and face each other across a gap.", "check_against_measurements": {"summary": "Barriers for holes were compared with 18 photoemission values from three groups, mostly of simple oxides on GaN. A change of insulator within one group's values was 0.63 eV off, against 1.03 eV for predicting no change, but among the metal oxides alone it was hardly better than predicting no change. Barriers for electrons failed the same check (1.6 eV off, no better than no change), and oxynitrides, the interface's own dipole and the other properties are unchecked.", "properties": {"barrier for holes": {"bar": "missed, with an error in a change of 0.63 eV, where 0.5 was allowed and predicting no change gives 1.03", "least_change_taken_as_resolved": "0.65 eV"}}, "failed": {"barrier for electrons": "an error in a change of 1.63 eV, against a bar of 0.50 and 1.60 for predicting no change"}}, "known_limit": "Against 12 measured cases on GaN and SiC, ten of this method's conduction edges were within about 0.8 eV, as often high as low. MgO's was about 3 eV too low, and that of an oxide of Al and Ti 1.5 eV too high. So a change in the barrier for electrons between insulators was no better than predicting none.", "caveats": ["By our own rule, a cell is partly crystallised if its cations' strongest Bragg peak is over half a perfect crystal's. Glassy ones have 0.15 to 0.4 of it, and some lie between.", "The hybrid's gaps of these glasses can miss those of real films by about 2 eV either way. Silica's is 9.9 eV against a measured 8.9 (Afanas'ev and Stesmans, 2000), and MgO's barriers on GaN are 2.3 eV for holes and 0.1 for electrons, against a measured 1.2 and 2.8 (Supardan and colleagues, 2019)."], "against_photoemission": "This very pair wasn't compared. In the check's ZrO₂ on GaN, the insulator's conduction edge over the channel's valence edge is 0.32 eV below one group's measured value, and the barrier for holes is 0.75 eV above one group's measured value. Nitrogen moves the valence edge, and this design may miss by another amount.", "quench_ps": 13.8, "partly_crystallised": false, "strongest_bragg_peak_of_the_cations": 0.316, "barriers_ev": {"electrons": 0.81, "holes": 0.968}, "r2scan_gap_at_one_k_point_ev": 2.325, "largest_force_left_ev_angstrom": 0.095, "structure_from_learned_potential": {"lattice_angstrom": [[9.567, 5.524, 0.0], [-9.567, 5.524, 0.0], [0.0, 0.0, 45.332]], "sites_fractional": [["Ga", 0.0017, 0.505, 0.6171], ["Ga", 0.1684, 0.8422, 0.6202], ["Ga", 0.0065, 0.0154, 0.6188], ["Ga", 0.1758, 0.3464, 0.6174], ["Ga", 0.3373, 0.675, 0.6168], ["Ga", 0.3355, 0.1723, 0.6212], ["Ga", 0.5057, 0.5048, 0.6183], ["Ga", 0.6661, 0.834, 0.6179], ["Ga", 0.5004, 0.0071, 0.6193], ["Ga", 0.6737, 0.3423, 0.6191], ["Ga", 0.8369, 0.6732, 0.6169], ["Ga", 0.8368, 0.1737, 0.6184], ["N", 0.1698, 0.6765, 0.6047], ["N", 0.3343, 0.0067, 0.6056], ["N", 0.1741, 0.1766, 0.6046], ["N", 0.3425, 0.5107, 0.6037], ["N", 0.5035, 0.8429, 0.6043], ["N", 0.502, 0.3356, 0.606], ["N", 0.6693, 0.6708, 0.6036], ["N", 0.8343, 0.0041, 0.6056], ["N", 0.6682, 0.1725, 0.6051], ["N", 0.836, 0.507, 0.6032], ["N", 0.0042, 0.8445, 0.6055], ["N", 0.0047, 0.3371, 0.604], ["Ga", 0.167, 0.6684, 0.5616], ["Ga", 0.3333, 0.0008, 0.5622], ["Ga", 0.1682, 0.1677, 0.5617], ["Ga", 0.3348, 0.5013, 0.5611], ["Ga", 0.5006, 0.835, 0.5614], ["Ga", 0.4999, 0.3329, 0.5622], ["Ga", 0.6667, 0.6671, 0.5611], ["Ga", 0.8336, 0.0004, 0.5619], ["Ga", 0.6666, 0.1672, 0.5619], ["Ga", 0.8332, 0.5004, 0.561], ["Ga", 0.0011, 0.8351, 0.5619], ["Ga", 0.0006, 0.3333, 0.5613], ["N", 0.0, 0.5, 0.5475], ["N", 0.1667, 0.8333, 0.5475], ["N", 0.0, 0.0, 0.5475], ["N", 0.1667, 0.3333, 0.5475], ["N", 0.3333, 0.6667, 0.5475], ["N", 0.3333, 0.1667, 0.5475], ["N", 0.5, 0.5, 0.5475], ["N", 0.6667, 0.8333, 0.5475], ["N", 0.5, 0.0, 0.5475], ["N", 0.6667, 0.3333, 0.5475], ["N", 0.8333, 0.6667, 0.5475], ["N", 0.8333, 0.1667, 0.5475], ["Ga", 0.0, 0.5, 0.5044], ["Ga", 0.1667, 0.8333, 0.5044], ["Ga", 0.0, 0.0, 0.5044], ["Ga", 0.1667, 0.3333, 0.5044], ["Ga", 0.3333, 0.6667, 0.5044], ["Ga", 0.3333, 0.1667, 0.5044], ["Ga", 0.5, 0.5, 0.5044], ["Ga", 0.6667, 0.8333, 0.5044], ["Ga", 0.5, 0.0, 0.5044], ["Ga", 0.6667, 0.3333, 0.5044], ["Ga", 0.8333, 0.6667, 0.5044], ["Ga", 0.8333, 0.1667, 0.5044], ["N", 0.1667, 0.6667, 0.4902], ["N", 0.3333, 1.0, 0.4902], ["N", 0.1667, 0.1667, 0.4902], ["N", 0.3333, 0.5, 0.4902], ["N", 0.5, 0.8333, 0.4902], ["N", 0.5, 0.3333, 0.4902], ["N", 0.6667, 0.6667, 0.4902], ["N", 0.8333, 1.0, 0.4902], ["N", 0.6667, 0.1667, 0.4902], ["N", 0.8333, 0.5, 0.4902], ["N", 0.0, 0.8333, 0.4902], ["N", 1.0, 0.3333, 0.4902], ["Ga", 0.1667, 0.6667, 0.4471], ["Ga", 0.3333, 1.0, 0.4471], ["Ga", 0.1667, 0.1667, 0.4471], ["Ga", 0.3333, 0.5, 0.4471], ["Ga", 0.5, 0.8333, 0.4471], ["Ga", 0.5, 0.3333, 0.4471], ["Ga", 0.6667, 0.6667, 0.4471], ["Ga", 0.8333, 1.0, 0.4471], ["Ga", 0.6667, 0.1667, 0.4471], ["Ga", 0.8333, 0.5, 0.4471], ["Ga", 0.0, 0.8333, 0.4471], ["Ga", 1.0, 0.3333, 0.4471], ["N", 0.0, 0.5, 0.4329], ["N", 0.1667, 0.8333, 0.4329], ["N", 0.0, 0.0, 0.4329], ["N", 0.1667, 0.3333, 0.4329], ["N", 0.3333, 0.6667, 0.4329], ["N", 0.3333, 0.1667, 0.4329], ["N", 0.5, 0.5, 0.4329], ["N", 0.6667, 0.8333, 0.4329], ["N", 0.5, 0.0, 0.4329], ["N", 0.6667, 0.3333, 0.4329], ["N", 0.8333, 0.6667, 0.4329], ["N", 0.8333, 0.1667, 0.4329], ["Ga", 0.0, 0.5, 0.3898], ["Ga", 0.1667, 0.8333, 0.3898], ["Ga", 0.0, 0.0, 0.3898], ["Ga", 0.1667, 0.3333, 0.3898], ["Ga", 0.3333, 0.6667, 0.3898], ["Ga", 0.3333, 0.1667, 0.3898], ["Ga", 0.5, 0.5, 0.3898], ["Ga", 0.6667, 0.8333, 0.3898], ["Ga", 0.5, 0.0, 0.3898], ["Ga", 0.6667, 0.3333, 0.3898], ["Ga", 0.8333, 0.6667, 0.3898], ["Ga", 0.8333, 0.1667, 0.3898], ["N", 0.1667, 0.6667, 0.3757], ["N", 0.3333, 1.0, 0.3757], ["N", 0.1667, 0.1667, 0.3757], ["N", 0.3333, 0.5, 0.3757], ["N", 0.5, 0.8333, 0.3757], ["N", 0.5, 0.3333, 0.3757], ["N", 0.6667, 0.6667, 0.3757], ["N", 0.8333, 1.0, 0.3757], ["N", 0.6667, 0.1667, 0.3757], ["N", 0.8333, 0.5, 0.3757], ["N", 0.0, 0.8333, 0.3757], ["N", 1.0, 0.3333, 0.3757], ["H", 0.3333, 1.0, 0.3531], ["H", 0.1667, 0.1667, 0.3531], ["H", 0.3333, 0.5, 0.3531], ["H", 0.5, 0.8333, 0.3531], ["H", 0.6667, 0.6667, 0.3531], ["H", 0.6667, 0.1667, 0.3531], ["H", 0.8333, 0.5, 0.3531], ["H", 0.0, 0.8333, 0.3531], ["H", 1.0, 0.3333, 0.3531], ["Ga", 0.9946, 0.4955, 0.0007], ["Ga", 0.1627, 0.8335, 0.0029], ["Ga", 0.9977, 0.9964, 0.9991], ["Ga", 0.1683, 0.3314, 0.9984], ["Ga", 0.3293, 0.6653, 0.9998], ["Ga", 0.331, 0.1624, 0.0001], ["Ga", 0.4974, 0.5017, 0.9994], ["Ga", 0.6659, 0.8314, 0.9995], ["Ga", 0.4954, 0.9939, 0.9985], ["Ga", 0.6612, 0.3257, 0.0003], ["Ga", 0.8276, 0.6603, 0.0006], ["Ga", 0.833, 0.1635, 0.0009], ["N", 0.1615, 0.6637, 0.0144], ["N", 0.3338, 0.9987, 0.0147], ["N", 0.1639, 0.1633, 0.0136], ["N", 0.3295, 0.4985, 0.014], ["N", 0.499, 0.8306, 0.0137], ["N", 0.4969, 0.3323, 0.0133], ["N", 0.664, 0.6647, 0.0144], ["N", 0.8326, 0.9973, 0.0138], ["N", 0.664, 0.1609, 0.0141], ["N", 0.8276, 0.4941, 0.0143], ["N", 0.9927, 0.8289, 0.0148], ["N", 0.0005, 0.3309, 0.0137], ["Ga", 0.1664, 0.666, 0.0574], ["Ga", 0.3346, 0.0005, 0.0575], ["Ga", 0.1661, 0.1664, 0.0568], ["Ga", 0.3328, 0.4998, 0.0569], ["Ga", 0.5002, 0.8333, 0.0568], ["Ga", 0.4998, 0.3337, 0.0568], ["Ga", 0.6662, 0.6665, 0.0572], ["Ga", 0.8333, 0.9993, 0.057], ["Ga", 0.6661, 0.1656, 0.0571], ["Ga", 0.8326, 0.4994, 0.0573], ["Ga", 0.9985, 0.8329, 0.0576], ["Ga", 0.0007, 0.3331, 0.057], ["N", 0.0, 0.5, 0.0714], ["N", 0.1667, 0.8333, 0.0714], ["N", 0.0, 0.0, 0.0714], ["N", 0.1667, 0.3333, 0.0714], ["N", 0.3333, 0.6667, 0.0714], ["N", 0.3333, 0.1667, 0.0714], ["N", 0.5, 0.5, 0.0714], ["N", 0.6667, 0.8333, 0.0714], ["N", 0.5, 0.0, 0.0714], ["N", 0.6667, 0.3333, 0.0714], ["N", 0.8333, 0.6667, 0.0714], ["N", 0.8333, 0.1667, 0.0714], ["Ga", 0.0, 0.5, 0.1146], ["Ga", 0.1667, 0.8333, 0.1146], ["Ga", 0.0, 0.0, 0.1146], ["Ga", 0.1667, 0.3333, 0.1146], ["Ga", 0.3333, 0.6667, 0.1146], ["Ga", 0.3333, 0.1667, 0.1146], ["Ga", 0.5, 0.5, 0.1146], ["Ga", 0.6667, 0.8333, 0.1146], ["Ga", 0.5, 0.0, 0.1146], ["Ga", 0.6667, 0.3333, 0.1146], ["Ga", 0.8333, 0.6667, 0.1146], ["Ga", 0.8333, 0.1667, 0.1146], ["N", 0.1667, 0.6667, 0.1287], ["N", 0.3333, 1.0, 0.1287], ["N", 0.1667, 0.1667, 0.1287], ["N", 0.3333, 0.5, 0.1287], ["N", 0.5, 0.8333, 0.1287], ["N", 0.5, 0.3333, 0.1287], ["N", 0.6667, 0.6667, 0.1287], ["N", 0.8333, 1.0, 0.1287], ["N", 0.6667, 0.1667, 0.1287], ["N", 0.8333, 0.5, 0.1287], ["N", 0.0, 0.8333, 0.1287], ["N", 1.0, 0.3333, 0.1287], ["Ga", 0.1667, 0.6667, 0.1719], ["Ga", 0.3333, 1.0, 0.1719], ["Ga", 0.1667, 0.1667, 0.1719], ["Ga", 0.3333, 0.5, 0.1719], ["Ga", 0.5, 0.8333, 0.1719], ["Ga", 0.5, 0.3333, 0.1719], ["Ga", 0.6667, 0.6667, 0.1719], ["Ga", 0.8333, 1.0, 0.1719], ["Ga", 0.6667, 0.1667, 0.1719], ["Ga", 0.8333, 0.5, 0.1719], ["Ga", 0.0, 0.8333, 0.1719], ["Ga", 1.0, 0.3333, 0.1719], ["N", 0.0, 0.5, 0.186], ["N", 0.1667, 0.8333, 0.186], ["N", 0.0, 0.0, 0.186], ["N", 0.1667, 0.3333, 0.186], ["N", 0.3333, 0.6667, 0.186], ["N", 0.3333, 0.1667, 0.186], ["N", 0.5, 0.5, 0.186], ["N", 0.6667, 0.8333, 0.186], ["N", 0.5, 0.0, 0.186], ["N", 0.6667, 0.3333, 0.186], ["N", 0.8333, 0.6667, 0.186], ["N", 0.8333, 0.1667, 0.186], ["Ga", 0.0, 0.5, 0.2292], ["Ga", 0.1667, 0.8333, 0.2292], ["Ga", 0.0, 0.0, 0.2292], ["Ga", 0.1667, 0.3333, 0.2292], ["Ga", 0.3333, 0.6667, 0.2292], ["Ga", 0.3333, 0.1667, 0.2292], ["Ga", 0.5, 0.5, 0.2292], ["Ga", 0.6667, 0.8333, 0.2292], ["Ga", 0.5, 0.0, 0.2292], ["Ga", 0.6667, 0.3333, 0.2292], ["Ga", 0.8333, 0.6667, 0.2292], ["Ga", 0.8333, 0.1667, 0.2292], ["N", 0.1667, 0.6667, 0.2433], ["N", 0.3333, 1.0, 0.2433], ["N", 0.1667, 0.1667, 0.2433], ["N", 0.3333, 0.5, 0.2433], ["N", 0.5, 0.8333, 0.2433], ["N", 0.5, 0.3333, 0.2433], ["N", 0.6667, 0.6667, 0.2433], ["N", 0.8333, 1.0, 0.2433], ["N", 0.6667, 0.1667, 0.2433], ["N", 0.8333, 0.5, 0.2433], ["N", 0.0, 0.8333, 0.2433], ["N", 1.0, 0.3333, 0.2433], ["H", 0.3333, 1.0, 0.2658], ["H", 0.1667, 0.1667, 0.2658], ["H", 0.3333, 0.5, 0.2658], ["H", 0.5, 0.8333, 0.2658], ["H", 0.6667, 0.6667, 0.2658], ["H", 0.6667, 0.1667, 0.2658], ["H", 0.8333, 0.5, 0.2658], ["H", 0.0, 0.8333, 0.2658], ["H", 1.0, 0.3333, 0.2658], ["O", 0.6779, 0.3637, 0.7737], ["O", 0.9455, 0.6355, 0.9092], ["Y", 0.5029, 0.6785, 0.8041], ["O", 0.6797, 0.827, 0.9586], ["O", 0.4955, 0.3765, 0.8337], ["Y", 0.8537, 0.2483, 0.8696], ["O", 0.6363, 0.0523, 0.8927], ["Y", 0.3261, 0.8975, 0.8072], ["O", 0.5931, 0.5864, 0.7144], ["O", 0.6025, 0.4162, 0.9068], ["O", 0.3995, 0.2628, 0.7835], ["O", 0.2423, 0.832, 0.7162], ["O", 0.5382, 0.0845, 0.7828], ["O", 0.5028, 0.9982, 0.7179], ["Y", 0.9717, 0.8663, 0.6858], ["O", 0.1677, 0.3267, 0.9573], ["O", 0.8383, 0.6861, 0.6578], ["O", 0.3241, 0.1611, 0.6637], ["O", 0.307, 0.327, 0.7238], ["O", 0.94, 0.6322, 0.7826], ["Y", 0.247, 0.5668, 0.8695], ["O", 0.2208, 0.8769, 0.9051], ["Zr", 0.7816, 0.468, 0.9291], ["O", 0.1509, 0.0188, 0.7152], ["N", 0.8239, 0.3237, 0.9124], ["O", 0.0298, 0.0552, 0.6597], ["Y", 0.6602, 0.8741, 0.869], ["N", 0.8892, 0.6806, 0.7202], ["Y", 0.4027, 0.9429, 0.8778], ["Y", 0.0618, 0.093, 0.8743], ["O", 0.99, 0.9079, 0.9023], ["Zr", 0.168, 0.9971, 0.9339], ["O", 0.6697, 0.7144, 0.8359], ["O", 0.2198, 0.9849, 0.7788], ["O", 0.6995, 0.3687, 0.6596], ["Y", 0.0845, 0.8078, 0.7521], ["O", 0.0359, 0.4316, 0.8475], ["Zr", 0.8607, 0.3477, 0.6834], ["O", 0.2553, 0.7422, 0.7711], ["O", 0.736, 0.2564, 0.8259], ["O", 0.1415, 0.5122, 0.9105], ["Y", 0.0273, 0.7611, 0.8708], ["Zr", 0.8292, 0.7097, 0.8107], ["O", 0.3112, 0.6126, 0.7151], ["O", 0.2434, 0.1523, 0.9017], ["Zr", 0.0166, 0.3381, 0.9337], ["Zr", 0.2418, 0.1441, 0.7519], ["O", 0.8188, 0.1732, 0.6592], ["Y", 0.383, 0.3395, 0.9298], ["Y", 0.6632, 0.9944, 0.6852], ["O", 0.0529, 0.2727, 0.7095], ["N", 0.683, 0.7373, 0.9011], ["Y", 0.5219, 0.4376, 0.7506], ["Zr", 0.6751, 0.1424, 0.9362], ["Y", 0.7227, 0.7928, 0.7448], ["Zr", 0.4787, 0.6438, 0.6823], ["O", 0.3231, 0.682, 0.9597], ["Zr", 0.3111, 0.3466, 0.8126], ["Zr", 0.9157, 0.1351, 0.7405], ["Zr", 0.8238, 0.8024, 0.9343], ["Zr", 0.6063, 0.1892, 0.7411], ["Y", 0.1603, 0.6516, 0.6833], ["O", 0.8602, 0.5917, 0.8401], ["Zr", 0.7091, 0.5312, 0.686], ["N", 0.7114, 0.3833, 0.7161], ["O", 0.3587, 0.52, 0.8356], ["O", 0.0131, 0.4956, 0.7165], ["O", 0.3424, 0.6756, 0.6578], ["O", 0.86, 0.9679, 0.7148], ["O", 0.7689, 0.1739, 0.721], ["O", 0.5244, 0.8778, 0.8278], ["O", 0.5671, 0.8037, 0.7119], ["O", 0.9691, 0.3909, 0.7692], ["Y", 0.9316, 0.4617, 0.8121], ["N", 0.8365, 0.058, 0.8394], ["O", 0.661, 0.3051, 0.9593], ["O", 0.6382, 0.8135, 0.6585], ["O", 0.8097, 0.6413, 0.9593], ["O", 0.2253, 0.3706, 0.657], ["O", 0.4856, 0.5152, 0.9593], ["O", 0.5362, 0.5189, 0.6596], ["O", 0.4293, 0.1769, 0.7266], ["O", 0.222, 0.7763, 0.8479], ["O", 0.3553, 0.4827, 0.7768], ["O", 0.4318, 0.0821, 0.8377], ["Zr", 0.9709, 0.0428, 0.8043], ["O", 0.9944, 0.2128, 0.898], ["Y", 0.1496, 0.6835, 0.9365], ["Zr", 0.6906, 0.0517, 0.8089], ["N", 0.0972, 0.1898, 0.7696], ["O", 0.1688, 0.855, 0.6626], ["O", 0.4863, 0.0086, 0.6609], ["O", 0.5088, 0.0014, 0.9579], ["O", 0.1573, 0.8494, 0.9628], ["Zr", 0.4025, 0.8008, 0.7378], ["Y", 0.4836, 0.6814, 0.9313], ["Y", 0.5749, 0.5367, 0.8724], ["O", 0.6545, 0.6258, 0.7797], ["O", 0.9189, 0.865, 0.7775], ["O", 0.3172, 0.154, 0.9592], ["O", 0.1464, 0.1881, 0.8309], ["N", 0.8047, 0.0311, 0.7775], ["N", 0.9932, 0.4916, 0.6574], ["Y", 0.1728, 0.434, 0.7449], ["O", 0.4306, 0.7668, 0.8879], ["O", 0.9845, 0.4895, 0.9595], ["Zr", 0.8724, 0.5002, 0.7442], ["O", 0.5425, 0.8133, 0.7676], ["Zr", 0.5501, 0.2497, 0.8128], ["Zr", 0.1837, 0.2256, 0.6845], ["Zr", 0.3456, 0.0165, 0.69], ["O", 0.9944, 0.9757, 0.9578], ["O", 0.9766, 0.887, 0.8353], ["O", 0.8406, 0.1675, 0.9592], ["O", 0.39, 0.4953, 0.8973]]}, "structure_after_r2scan": {"lattice_angstrom": [[9.567, 5.524, 0.0], [-9.567, 5.524, 0.0], [0.0, 0.0, 45.332]], "sites_fractional": [["Ga", 0.0006, 0.5018, 0.6175], ["Ga", 0.1683, 0.8391, 0.6207], ["Ga", 0.0062, 0.0122, 0.6192], ["Ga", 0.1752, 0.3428, 0.6179], ["Ga", 0.337, 0.6722, 0.6172], ["Ga", 0.3353, 0.1692, 0.6214], ["Ga", 0.5052, 0.5022, 0.6185], ["Ga", 0.6655, 0.8317, 0.6182], ["Ga", 0.5005, 0.0046, 0.6198], ["Ga", 0.6729, 0.3399, 0.619], ["Ga", 0.8362, 0.6712, 0.6174], ["Ga", 0.8359, 0.1708, 0.6183], ["N", 0.1694, 0.6735, 0.605], ["N", 0.3341, 0.0039, 0.6058], ["N", 0.1738, 0.1737, 0.6048], ["N", 0.3417, 0.5078, 0.6039], ["N", 0.5031, 0.8405, 0.6045], ["N", 0.5013, 0.3333, 0.6059], ["N", 0.6689, 0.6689, 0.6038], ["N", 0.8341, 0.0016, 0.6056], ["N", 0.6678, 0.1704, 0.6051], ["N", 0.8356, 0.5055, 0.6034], ["N", 0.0042, 0.8419, 0.6057], ["N", 0.0044, 0.3344, 0.6042], ["Ga", 0.167, 0.6681, 0.5618], ["Ga", 0.3333, 0.0006, 0.5624], ["Ga", 0.1682, 0.1676, 0.5619], ["Ga", 0.3347, 0.501, 0.5613], ["Ga", 0.5005, 0.8348, 0.5616], ["Ga", 0.4997, 0.3327, 0.5623], ["Ga", 0.6668, 0.6668, 0.5612], ["Ga", 0.8335, 0.0001, 0.562], ["Ga", 0.6664, 0.167, 0.562], ["Ga", 0.8333, 0.5005, 0.5611], ["Ga", 0.0011, 0.8348, 0.5621], ["Ga", 0.0007, 0.3332, 0.5614], ["N", 0.0, 0.5, 0.5475], ["N", 0.1667, 0.8333, 0.5475], ["N", 0.0, 0.0, 0.5475], ["N", 0.1667, 0.3333, 0.5475], ["N", 0.3333, 0.6667, 0.5475], ["N", 0.3333, 0.1667, 0.5475], ["N", 0.5, 0.5, 0.5475], ["N", 0.6667, 0.8333, 0.5475], ["N", 0.5, 0.0, 0.5475], ["N", 0.6667, 0.3333, 0.5475], ["N", 0.8333, 0.6667, 0.5475], ["N", 0.8333, 0.1667, 0.5475], ["Ga", 0.0, 0.5, 0.5044], ["Ga", 0.1667, 0.8333, 0.5044], ["Ga", 0.0, 0.0, 0.5044], ["Ga", 0.1667, 0.3333, 0.5044], ["Ga", 0.3333, 0.6667, 0.5044], ["Ga", 0.3333, 0.1667, 0.5044], ["Ga", 0.5, 0.5, 0.5044], ["Ga", 0.6667, 0.8333, 0.5044], ["Ga", 0.5, 0.0, 0.5044], ["Ga", 0.6667, 0.3333, 0.5044], ["Ga", 0.8333, 0.6667, 0.5044], ["Ga", 0.8333, 0.1667, 0.5044], ["N", 0.1667, 0.6667, 0.4902], ["N", 0.3333, 1.0, 0.4902], ["N", 0.1667, 0.1667, 0.4902], ["N", 0.3333, 0.5, 0.4902], ["N", 0.5, 0.8333, 0.4902], ["N", 0.5, 0.3333, 0.4902], ["N", 0.6667, 0.6667, 0.4902], ["N", 0.8333, 1.0, 0.4902], ["N", 0.6667, 0.1667, 0.4902], ["N", 0.8333, 0.5, 0.4902], ["N", 0.0, 0.8333, 0.4902], ["N", 1.0, 0.3333, 0.4902], ["Ga", 0.1667, 0.6667, 0.4471], ["Ga", 0.3333, 1.0, 0.4471], ["Ga", 0.1667, 0.1667, 0.4471], ["Ga", 0.3333, 0.5, 0.4471], ["Ga", 0.5, 0.8333, 0.4471], ["Ga", 0.5, 0.3333, 0.4471], ["Ga", 0.6667, 0.6667, 0.4471], ["Ga", 0.8333, 1.0, 0.4471], ["Ga", 0.6667, 0.1667, 0.4471], ["Ga", 0.8333, 0.5, 0.4471], ["Ga", 0.0, 0.8333, 0.4471], ["Ga", 1.0, 0.3333, 0.4471], ["N", 0.0, 0.5, 0.4329], ["N", 0.1667, 0.8333, 0.4329], ["N", 0.0, 0.0, 0.4329], ["N", 0.1667, 0.3333, 0.4329], ["N", 0.3333, 0.6667, 0.4329], ["N", 0.3333, 0.1667, 0.4329], ["N", 0.5, 0.5, 0.4329], ["N", 0.6667, 0.8333, 0.4329], ["N", 0.5, 0.0, 0.4329], ["N", 0.6667, 0.3333, 0.4329], ["N", 0.8333, 0.6667, 0.4329], ["N", 0.8333, 0.1667, 0.4329], ["Ga", 0.0, 0.5, 0.3898], ["Ga", 0.1667, 0.8333, 0.3898], ["Ga", 0.0, 0.0, 0.3898], ["Ga", 0.1667, 0.3333, 0.3898], ["Ga", 0.3333, 0.6667, 0.3898], ["Ga", 0.3333, 0.1667, 0.3898], ["Ga", 0.5, 0.5, 0.3898], ["Ga", 0.6667, 0.8333, 0.3898], ["Ga", 0.5, 0.0, 0.3898], ["Ga", 0.6667, 0.3333, 0.3898], ["Ga", 0.8333, 0.6667, 0.3898], ["Ga", 0.8333, 0.1667, 0.3898], ["N", 0.1667, 0.6667, 0.3757], ["N", 0.3333, 1.0, 0.3757], ["N", 0.1667, 0.1667, 0.3757], ["N", 0.3333, 0.5, 0.3757], ["N", 0.5, 0.8333, 0.3757], ["N", 0.5, 0.3333, 0.3757], ["N", 0.6667, 0.6667, 0.3757], ["N", 0.8333, 1.0, 0.3757], ["N", 0.6667, 0.1667, 0.3757], ["N", 0.8333, 0.5, 0.3757], ["N", 0.0, 0.8333, 0.3757], ["N", 1.0, 0.3333, 0.3757], ["H", 0.3333, 1.0, 0.3531], ["H", 0.1667, 0.1667, 0.3531], ["H", 0.3333, 0.5, 0.3531], ["H", 0.5, 0.8333, 0.3531], ["H", 0.6667, 0.6667, 0.3531], ["H", 0.6667, 0.1667, 0.3531], ["H", 0.8333, 0.5, 0.3531], ["H", 0.0, 0.8333, 0.3531], ["H", 1.0, 0.3333, 0.3531], ["Ga", 0.9947, 0.4936, 0.0008], ["Ga", 0.1627, 0.8316, 0.003], ["Ga", 0.9973, 0.9941, 0.9991], ["Ga", 0.1673, 0.3294, 0.9987], ["Ga", 0.3296, 0.6636, 0.9998], ["Ga", 0.3302, 0.1606, 0.0003], ["Ga", 0.4972, 0.4998, 0.9996], ["Ga", 0.666, 0.8297, 0.9993], ["Ga", 0.4956, 0.993, 0.9989], ["Ga", 0.6615, 0.324, 0.0004], ["Ga", 0.8273, 0.6581, 0.0008], ["Ga", 0.8329, 0.162, 0.0011], ["N", 0.1618, 0.6621, 0.0144], ["N", 0.3334, 0.9972, 0.0148], ["N", 0.1631, 0.1613, 0.0137], ["N", 0.3294, 0.4968, 0.0141], ["N", 0.4993, 0.8293, 0.0137], ["N", 0.497, 0.3304, 0.0133], ["N", 0.664, 0.6634, 0.0145], ["N", 0.8325, 0.9956, 0.0138], ["N", 0.6643, 0.1595, 0.0143], ["N", 0.8279, 0.4924, 0.0144], ["N", 0.9926, 0.8271, 0.0149], ["N", 0.0001, 0.3293, 0.0139], ["Ga", 0.1664, 0.6658, 0.0574], ["Ga", 0.3344, 0.0004, 0.0575], ["Ga", 0.1659, 0.1661, 0.0568], ["Ga", 0.3326, 0.4995, 0.0569], ["Ga", 0.5002, 0.8331, 0.0567], ["Ga", 0.4997, 0.3334, 0.0568], ["Ga", 0.6661, 0.6664, 0.0572], ["Ga", 0.8333, 0.9991, 0.057], ["Ga", 0.6661, 0.1655, 0.0572], ["Ga", 0.8327, 0.4992, 0.0573], ["Ga", 0.9985, 0.8328, 0.0575], ["Ga", 0.0007, 0.3329, 0.057], ["N", 0.0, 0.5, 0.0714], ["N", 0.1667, 0.8333, 0.0714], ["N", 0.0, 0.0, 0.0714], ["N", 0.1667, 0.3333, 0.0714], ["N", 0.3333, 0.6667, 0.0714], ["N", 0.3333, 0.1667, 0.0714], ["N", 0.5, 0.5, 0.0714], ["N", 0.6667, 0.8333, 0.0714], ["N", 0.5, 0.0, 0.0714], ["N", 0.6667, 0.3333, 0.0714], ["N", 0.8333, 0.6667, 0.0714], ["N", 0.8333, 0.1667, 0.0714], ["Ga", 0.0, 0.5, 0.1146], ["Ga", 0.1667, 0.8333, 0.1146], ["Ga", 0.0, 0.0, 0.1146], ["Ga", 0.1667, 0.3333, 0.1146], ["Ga", 0.3333, 0.6667, 0.1146], ["Ga", 0.3333, 0.1667, 0.1146], ["Ga", 0.5, 0.5, 0.1146], ["Ga", 0.6667, 0.8333, 0.1146], ["Ga", 0.5, 0.0, 0.1146], ["Ga", 0.6667, 0.3333, 0.1146], ["Ga", 0.8333, 0.6667, 0.1146], ["Ga", 0.8333, 0.1667, 0.1146], ["N", 0.1667, 0.6667, 0.1287], ["N", 0.3333, 1.0, 0.1287], ["N", 0.1667, 0.1667, 0.1287], ["N", 0.3333, 0.5, 0.1287], ["N", 0.5, 0.8333, 0.1287], ["N", 0.5, 0.3333, 0.1287], ["N", 0.6667, 0.6667, 0.1287], ["N", 0.8333, 1.0, 0.1287], ["N", 0.6667, 0.1667, 0.1287], ["N", 0.8333, 0.5, 0.1287], ["N", 0.0, 0.8333, 0.1287], ["N", 1.0, 0.3333, 0.1287], ["Ga", 0.1667, 0.6667, 0.1719], ["Ga", 0.3333, 1.0, 0.1719], ["Ga", 0.1667, 0.1667, 0.1719], ["Ga", 0.3333, 0.5, 0.1719], ["Ga", 0.5, 0.8333, 0.1719], ["Ga", 0.5, 0.3333, 0.1719], ["Ga", 0.6667, 0.6667, 0.1719], ["Ga", 0.8333, 1.0, 0.1719], ["Ga", 0.6667, 0.1667, 0.1719], ["Ga", 0.8333, 0.5, 0.1719], ["Ga", 0.0, 0.8333, 0.1719], ["Ga", 1.0, 0.3333, 0.1719], ["N", 0.0, 0.5, 0.186], ["N", 0.1667, 0.8333, 0.186], ["N", 0.0, 0.0, 0.186], ["N", 0.1667, 0.3333, 0.186], ["N", 0.3333, 0.6667, 0.186], ["N", 0.3333, 0.1667, 0.186], ["N", 0.5, 0.5, 0.186], ["N", 0.6667, 0.8333, 0.186], ["N", 0.5, 0.0, 0.186], ["N", 0.6667, 0.3333, 0.186], ["N", 0.8333, 0.6667, 0.186], ["N", 0.8333, 0.1667, 0.186], ["Ga", 0.0, 0.5, 0.2292], ["Ga", 0.1667, 0.8333, 0.2292], ["Ga", 0.0, 0.0, 0.2292], ["Ga", 0.1667, 0.3333, 0.2292], ["Ga", 0.3333, 0.6667, 0.2292], ["Ga", 0.3333, 0.1667, 0.2292], ["Ga", 0.5, 0.5, 0.2292], ["Ga", 0.6667, 0.8333, 0.2292], ["Ga", 0.5, 0.0, 0.2292], ["Ga", 0.6667, 0.3333, 0.2292], ["Ga", 0.8333, 0.6667, 0.2292], ["Ga", 0.8333, 0.1667, 0.2292], ["N", 0.1667, 0.6667, 0.2433], ["N", 0.3333, 1.0, 0.2433], ["N", 0.1667, 0.1667, 0.2433], ["N", 0.3333, 0.5, 0.2433], ["N", 0.5, 0.8333, 0.2433], ["N", 0.5, 0.3333, 0.2433], ["N", 0.6667, 0.6667, 0.2433], ["N", 0.8333, 1.0, 0.2433], ["N", 0.6667, 0.1667, 0.2433], ["N", 0.8333, 0.5, 0.2433], ["N", 0.0, 0.8333, 0.2433], ["N", 1.0, 0.3333, 0.2433], ["H", 0.3333, 1.0, 0.2658], ["H", 0.1667, 0.1667, 0.2658], ["H", 0.3333, 0.5, 0.2658], ["H", 0.5, 0.8333, 0.2658], ["H", 0.6667, 0.6667, 0.2658], ["H", 0.6667, 0.1667, 0.2658], ["H", 0.8333, 0.5, 0.2658], ["H", 0.0, 0.8333, 0.2658], ["H", 1.0, 0.3333, 0.2658], ["O", 0.6771, 0.3522, 0.7739], ["O", 0.9399, 0.6298, 0.9099], ["Y", 0.4993, 0.6628, 0.8045], ["O", 0.6787, 0.8213, 0.9583], ["O", 0.4901, 0.3621, 0.8331], ["Y", 0.8466, 0.2361, 0.8695], ["O", 0.6353, 0.0415, 0.8931], ["Y", 0.3246, 0.8837, 0.8076], ["O", 0.5924, 0.5808, 0.7144], ["O", 0.5952, 0.4045, 0.907], ["O", 0.3989, 0.2508, 0.783], ["O", 0.2426, 0.8244, 0.7168], ["O", 0.535, 0.071, 0.7826], ["O", 0.5036, 0.9901, 0.7181], ["Y", 0.9687, 0.8608, 0.6871], ["O", 0.1642, 0.3229, 0.9576], ["O", 0.8364, 0.6841, 0.6582], ["O", 0.324, 0.154, 0.6636], ["O", 0.3064, 0.3173, 0.7243], ["O", 0.9389, 0.6149, 0.7824], ["Y", 0.2426, 0.5563, 0.869], ["O", 0.2192, 0.8683, 0.9052], ["Zr", 0.7761, 0.4602, 0.9291], ["O", 0.1527, 0.0122, 0.7145], ["N", 0.8202, 0.3169, 0.9123], ["O", 0.028, 0.0475, 0.6599], ["Y", 0.6574, 0.8614, 0.869], ["N", 0.8896, 0.6699, 0.7201], ["Y", 0.401, 0.9312, 0.8779], ["Y", 0.0588, 0.0847, 0.875], ["O", 0.9889, 0.8999, 0.9027], ["Zr", 0.1651, 0.9893, 0.9342], ["O", 0.6656, 0.6982, 0.8363], ["O", 0.2181, 0.973, 0.7789], ["O", 0.6976, 0.3642, 0.6594], ["Y", 0.0836, 0.7933, 0.7532], ["O", 0.0316, 0.4159, 0.8469], ["Zr", 0.856, 0.3408, 0.683], ["O", 0.2513, 0.7285, 0.7712], ["O", 0.732, 0.2401, 0.8256], ["O", 0.1371, 0.5061, 0.91], ["Y", 0.0239, 0.7492, 0.8709], ["Zr", 0.8257, 0.6933, 0.8109], ["O", 0.3111, 0.6055, 0.7153], ["O", 0.2401, 0.1451, 0.9023], ["Zr", 0.014, 0.3322, 0.9336], ["Zr", 0.2408, 0.1322, 0.7518], ["O", 0.8163, 0.1681, 0.659], ["Y", 0.3794, 0.3316, 0.9302], ["Y", 0.6683, 0.9888, 0.6866], ["O", 0.054, 0.2609, 0.7102], ["N", 0.6804, 0.7241, 0.9013], ["Y", 0.5208, 0.4308, 0.7505], ["Zr", 0.6746, 0.136, 0.9363], ["Y", 0.725, 0.7946, 0.7466], ["Zr", 0.4786, 0.6397, 0.6827], ["O", 0.322, 0.6764, 0.9597], ["Zr", 0.304, 0.3292, 0.8118], ["Zr", 0.9158, 0.1398, 0.743], ["Zr", 0.8216, 0.7929, 0.9343], ["Zr", 0.6028, 0.1803, 0.7413], ["Y", 0.1577, 0.6441, 0.6839], ["O", 0.8595, 0.5758, 0.8396], ["Zr", 0.7071, 0.5266, 0.6861], ["N", 0.705, 0.3758, 0.7161], ["O", 0.3504, 0.5022, 0.8354], ["O", 0.0112, 0.4841, 0.7165], ["O", 0.3401, 0.6689, 0.6581], ["O", 0.8587, 0.9666, 0.7159], ["O", 0.7669, 0.1696, 0.7211], ["O", 0.521, 0.8643, 0.8283], ["O", 0.5665, 0.7969, 0.7129], ["O", 0.962, 0.3596, 0.7678], ["Y", 0.9265, 0.4408, 0.8109], ["N", 0.8338, 0.0441, 0.8392], ["O", 0.6606, 0.3001, 0.9597], ["O", 0.637, 0.8091, 0.6587], ["O", 0.8067, 0.6336, 0.9597], ["O", 0.2219, 0.3618, 0.6575], ["O", 0.4839, 0.5086, 0.9595], ["O", 0.534, 0.5141, 0.6596], ["O", 0.4253, 0.1636, 0.7265], ["O", 0.2201, 0.7628, 0.8483], ["O", 0.3569, 0.4729, 0.7765], ["O", 0.429, 0.0686, 0.8378], ["Zr", 0.9719, 0.0272, 0.8048], ["O", 0.9892, 0.204, 0.8982], ["Y", 0.1481, 0.6768, 0.9365], ["Zr", 0.6876, 0.0343, 0.8083], ["N", 0.1013, 0.1828, 0.7712], ["O", 0.1684, 0.8471, 0.6628], ["O", 0.4877, 0.0032, 0.6612], ["O", 0.5081, 0.9992, 0.9584], ["O", 0.1547, 0.8418, 0.9629], ["Zr", 0.4024, 0.7939, 0.7381], ["Y", 0.4811, 0.6727, 0.9313], ["Y", 0.5655, 0.5214, 0.8722], ["O", 0.6538, 0.6167, 0.7797], ["O", 0.9197, 0.8494, 0.7779], ["O", 0.3127, 0.1473, 0.9596], ["O", 0.146, 0.1692, 0.8316], ["N", 0.8047, 0.0126, 0.7775], ["N", 0.9905, 0.4867, 0.6576], ["Y", 0.1779, 0.425, 0.7445], ["O", 0.4294, 0.7558, 0.8879], ["O", 0.9845, 0.4842, 0.9597], ["Zr", 0.8684, 0.4903, 0.7433], ["O", 0.539, 0.8057, 0.7691], ["Zr", 0.5467, 0.2358, 0.8126], ["Zr", 0.1832, 0.2164, 0.6849], ["Zr", 0.3451, 0.0083, 0.6901], ["O", 0.9923, 0.9688, 0.958], ["O", 0.9714, 0.8695, 0.8357], ["O", 0.8403, 0.1633, 0.9595], ["O", 0.3841, 0.4854, 0.8977]]}, "definitions": "The barrier for holes is the channel's valence edge less the insulator's, and that for electrons is the insulator's conduction edge less the channel's. By our own rule, the glass's valence edge passes over one filled level for every 20 anions, which in oxides usually puts it 0.2 to 0.7 eV under the highest, and with nitrogen can put it further. Its conduction edge passes over up to as many empty levels that are spread over fewer than ten atoms.", "run_times": ["r²SCAN and HSE06 on the channel's crystal (4 atoms): 11 s on 16 vCPUs (Intel Xeon).", "melt, quench and vibrations of the glass with PET-MAD, 6 runs (96 atoms): 1,442 to 2,959 s each on 4 vCPUs (AMD EPYC).", "r²SCAN relaxation of the glass in the DFT code, 6 runs (96 atoms): 143 to 380 s each on 16 vCPUs (AMD EPYC, Intel Xeon).", "levels of the glass in the DFT code, once with HSE06 and twice with dielectric-dependent PBE0, 6 runs (96 atoms): 178 to 672 s each on 16 vCPUs (AMD EPYC, Intel Xeon).", "melt and quench of the insulator on the channel with PET-MAD, 10 runs (283 atoms): 654 to 1,534 s each on 16 vCPUs (AMD EPYC, Intel Xeon).", "r²SCAN relaxation of the stack in the DFT code, 10 runs (373 atoms): 397 to 1,052 s each on 16 vCPUs (AMD EPYC, Intel Xeon)."]}